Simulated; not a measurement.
{"material": "Si₀.₁₅₆₂₅Ge₀.₈₄₃₇₅/Si₀.₀₃₁₂₅Ge₀.₉₆₈₇₅ on Si₀.₁₅₆₂₅Ge₀.₈₄₃₇₅(001)", "family": "junctions of silicon, germanium and tin", "design": {"substrate": "Si0.15625Ge0.84375", "face": "001", "first": "Si0.15625Ge0.84375", "second": "Si0.03125Ge0.96875"}, "junction": "Si₀.₁₅₆₂₅Ge₀.₈₄₃₇₅/Si₀.₀₃₁₂₅Ge₀.₉₆₈₇₅ on Si₀.₁₅₆₂₅Ge₀.₈₄₃₇₅(001)", "substrate": "Si0.15625Ge0.84375", "face": "001", "method": "VASP. Each layer is strained to the substrate's lattice and relaxed in r²SCAN+rVV10. Its band edges are HSE06's, plus the shift that spin–orbit coupling gives the valence edge in r²SCAN. A superlattice of the two, relaxed in r²SCAN, lines them up. An alloy's conduction edge is the centre of its lowest unfolded valley. Its valence edge comes from the centre of its cell's three top levels, split again by the standard three-band formula, with its parents' calculated splitting under this strain and the cell's own strength of spin–orbit coupling.", "check_against_measurements": {"summary": "Against 19 measured junctions on (001), the barrier for holes missed by 0.10 eV on average, which passed narrowly. Most were measured by only one laboratory each, 17 have pure silicon as one side, and only three differ in tin, by up to 10%. The four barriers for electrons all join silicon to alloys with at most 35% germanium, so those in germanium-rich or tin alloys are unchecked, as are junctions of germanium with its tin alloys, the (110) face and the gaps.", "properties": {"barrier for holes": {"bar": "met", "least_change_taken_as_resolved": "0.2 eV"}, "barrier for electrons": {"bar": "missed, with only four measured junctions against the six needed, though those were 0.05 eV off on average", "least_change_taken_as_resolved": "0.2 eV"}}}, "limits": "The atoms are at rest and the interfaces abrupt. Each layer is taken as coherent and uniform, whether or not it could be grown so. This method's gaps are mostly too small, by up to about 0.3 eV in cubic III–V compounds, 0.5 in cubic II–VI ones and 0.9 in ZnO, so it can close a narrow gap that is really open. Against the centre of the top levels in cells of 256 atoms, in r²SCAN without spin–orbit coupling, an alloy's valence edge was mostly within 0.04 eV, but up to 0.12 too low in alloys of very unlike anions, whose highest, partly localised level lay up to 0.18 above it. The small cell also mixes the valleys, so the conduction edge can lie 0.3 eV above the cell's lowest level, and is then uncertain by about 0.1.", "definition": "A barrier is the step in energy that a carrier meets in passing from the first layer into the second, as the mean of the superlattice's two interfaces. For electrons it is the second layer's conduction edge less the first's, and for holes the first layer's valence edge less the second's.", "barriers_eV": {"HSE06": {"electrons": -0.032, "holes": -0.12}, "HSE06 with spin–orbit coupling": {"electrons": -0.032, "holes": -0.128}}, "alignment_as_calculated": "of type I, with both carriers in the second layer, though its smaller barrier is near enough to zero for the method's error to change the type", "first_layer": {"material": "Si0.15625Ge0.84375", "cell": "one special quasirandom structure of 32 atoms", "unstrained_a_by_Vegards_law_A": 5.616, "mean_strain_in_plane_percent": 0.0, "strain_along_growth_axis_percent": -0.11, "mean_tensile_stress_in_plane_GPa": 0.1, "mean_bond_lengths_A": {"Ge–Ge": 2.443, "Si–Ge": 2.404, "Si–Si": 2.367}, "band_gap_eV": {"HSE06": 0.988, "HSE06 with spin–orbit coupling": 0.903}, "HSE06_valleys_above_conduction_edge_eV": {"L": [0.0, 0.02, 0.0, 0.01], "Δ": [0.06, 0.06, 0.03], "X": [0.17, 0.19, 0.15], "Γ": [0.41]}, "splitting_of_top_two_valence_bands_from_its_parents_under_this_strain_eV": 0.0, "small_cells_own_highest_level_above_the_valence_edge_eV": 0.002, "structure_before_relaxing": {"cell_A": [[7.942, 0.0, 0.0], [0.0, 7.942, 0.0], [0.0, 0.0, 11.232]], "symbols": ["Si", "Ge", "Ge", "Ge", "Si", "Ge", "Ge", "Ge", "Ge", "Ge", "Ge", "Ge", "Si", "Ge", "Ge", "Ge", "Ge", "Ge", "Si", "Si", "Ge", "Ge", "Ge", "Ge", "Ge", "Ge", "Ge", "Ge", "Ge", "Ge", "Ge", "Ge"], "positions_A": [[0.0, 0.0, 0.702], [1.986, 0.0, 2.106], [1.986, 1.986, 3.51], [0.0, 1.986, 4.914], [0.0, 0.0, 6.318], [1.986, 0.0, 7.722], [1.986, 1.986, 9.126], [0.0, 1.986, 10.53], [0.0, 3.971, 0.702], [1.986, 3.971, 2.106], [1.986, 5.957, 3.51], [0.0, 5.957, 4.914], [0.0, 3.971, 6.318], [1.986, 3.971, 7.722], [1.986, 5.957, 9.126], [0.0, 5.957, 10.53], [3.971, 0.0, 0.702], [5.957, 0.0, 2.106], [5.957, 1.986, 3.51], [3.971, 1.986, 4.914], [3.971, 0.0, 6.318], [5.957, 0.0, 7.722], [5.957, 1.986, 9.126], [3.971, 1.986, 10.53], [3.971, 3.971, 0.702], [5.957, 3.971, 2.106], [5.957, 5.957, 3.51], [3.971, 5.957, 4.914], [3.971, 3.971, 6.318], [5.957, 3.971, 7.722], [5.957, 5.957, 9.126], [3.971, 5.957, 10.53]]}, "structure_after_relaxing": {"cell_A": [[7.942, 0.0, 0.0], [0.0, 7.942, 0.0], [0.0, 0.0, 11.219]], "symbols": ["Si", "Ge", "Ge", "Ge", "Si", "Ge", "Ge", "Ge", "Ge", "Ge", "Ge", "Ge", "Si", "Ge", "Ge", "Ge", "Ge", "Ge", "Si", "Si", "Ge", "Ge", "Ge", "Ge", "Ge", "Ge", "Ge", "Ge", "Ge", "Ge", "Ge", "Ge"], "positions_A": [[-0.005, 0.008, 0.715], [1.958, 0.006, 2.093], [2.001, 1.981, 3.535], [-0.027, 1.986, 4.931], [-0.003, 0.005, 6.304], [1.962, 0.008, 7.678], [1.972, 1.981, 9.109], [-0.0, 1.957, 10.542], [-0.006, 3.962, 0.714], [1.985, 3.966, 2.116], [1.972, 5.961, 3.511], [-0.001, 5.957, 4.955], [-0.003, 3.966, 6.305], [1.958, 3.963, 7.685], [1.976, 5.961, 9.103], [-0.005, 5.984, 10.548], [3.975, 0.004, 0.707], [5.983, 0.032, 2.117], [5.943, 1.981, 3.534], [3.997, 1.981, 4.881], [3.976, 0.031, 6.282], [5.981, 0.004, 7.684], [5.97, 1.981, 9.109], [3.971, 1.985, 10.504], [3.975, 3.967, 0.706], [5.956, 3.94, 2.14], [5.969, 5.961, 3.512], [3.971, 5.961, 4.901], [3.976, 3.941, 6.282], [5.986, 3.967, 7.691], [5.966, 5.961, 9.103], [3.975, 5.957, 10.51]]}}, "second_layer": {"material": "Si0.03125Ge0.96875", "cell": "one special quasirandom structure of 32 atoms", "unstrained_a_by_Vegards_law_A": 5.643, "mean_strain_in_plane_percent": -0.48, "strain_along_growth_axis_percent": 0.36, "mean_tensile_stress_in_plane_GPa": -0.7, "mean_bond_lengths_A": {"Ge–Ge": 2.441, "Si–Ge": 2.404}, "band_gap_eV": {"HSE06": 0.836, "HSE06 with spin–orbit coupling": 0.743}, "HSE06_valleys_above_conduction_edge_eV": {"L": [0.0, 0.0, 0.0, 0.0], "Δ": [0.15, 0.15, 0.22], "Γ": [0.19], "X": [0.33, 0.33, 0.38]}, "splitting_of_top_two_valence_bands_from_its_parents_under_this_strain_eV": 0.044, "small_cells_own_highest_level_above_the_valence_edge_eV": -0.001, "structure_before_relaxing": {"cell_A": [[7.942, 0.0, 0.0], [0.0, 7.942, 0.0], [0.0, 0.0, 11.337]], "symbols": ["Si", "Ge", "Ge", "Ge", "Ge", "Ge", "Ge", "Ge", "Ge", "Ge", "Ge", "Ge", "Ge", "Ge", "Ge", "Ge", "Ge", "Ge", "Ge", "Ge", "Ge", "Ge", "Ge", "Ge", "Ge", "Ge", "Ge", "Ge", "Ge", "Ge", "Ge", "Ge"], "positions_A": [[0.0, 0.0, 0.709], [1.986, 0.0, 2.126], [1.986, 1.986, 3.543], [0.0, 1.986, 4.96], [0.0, 0.0, 6.377], [1.986, 0.0, 7.794], [1.986, 1.986, 9.211], [0.0, 1.986, 10.628], [0.0, 3.971, 0.709], [1.986, 3.971, 2.126], [1.986, 5.957, 3.543], [0.0, 5.957, 4.96], [0.0, 3.971, 6.377], [1.986, 3.971, 7.794], [1.986, 5.957, 9.211], [0.0, 5.957, 10.628], [3.971, 0.0, 0.709], [5.957, 0.0, 2.126], [5.957, 1.986, 3.543], [3.971, 1.986, 4.96], [3.971, 0.0, 6.377], [5.957, 0.0, 7.794], [5.957, 1.986, 9.211], [3.971, 1.986, 10.628], [3.971, 3.971, 0.709], [5.957, 3.971, 2.126], [5.957, 5.957, 3.543], [3.971, 5.957, 4.96], [3.971, 3.971, 6.377], [5.957, 3.971, 7.794], [5.957, 5.957, 9.211], [3.971, 5.957, 10.628]]}, "structure_after_relaxing": {"cell_A": [[7.942, 0.0, 0.0], [0.0, 7.942, 0.0], [0.0, 0.0, 11.327]], "symbols": ["Si", "Ge", "Ge", "Ge", "Ge", "Ge", "Ge", "Ge", "Ge", "Ge", "Ge", "Ge", "Ge", "Ge", "Ge", "Ge", "Ge", "Ge", "Ge", "Ge", "Ge", "Ge", "Ge", "Ge", "Ge", "Ge", "Ge", "Ge", "Ge", "Ge", "Ge", "Ge"], "positions_A": [[0.0, -0.0, 0.708], [1.959, 0.0, 2.102], [1.982, 1.981, 3.534], [-0.0, 1.985, 4.956], [-0.0, -0.0, 6.371], [1.985, -0.0, 7.787], [1.981, 1.982, 9.208], [-0.0, 1.959, 10.641], [-0.0, 3.971, 0.708], [1.985, 3.971, 2.125], [1.982, 5.961, 3.534], [0.0, 5.957, 4.956], [0.0, 3.971, 6.371], [1.981, 3.971, 7.792], [1.981, 5.961, 9.208], [0.0, 5.983, 10.64], [3.971, 0.0, 0.708], [5.983, 0.0, 2.102], [5.961, 1.981, 3.534], [3.971, 1.981, 4.95], [3.971, 0.0, 6.372], [5.957, 0.0, 7.787], [5.961, 1.982, 9.208], [3.971, 1.985, 10.618], [3.971, 3.971, 0.708], [5.957, 3.971, 2.125], [5.961, 5.961, 3.534], [3.971, 5.962, 4.95], [3.971, 3.971, 6.371], [5.961, 3.971, 7.792], [5.961, 5.961, 9.208], [3.971, 5.957, 10.618]]}}, "superlattice_before_relaxing": {"cell_A": [[7.942, 0.0, 0.0], [0.0, 7.942, 0.0], [0.0, 0.0, 33.819]], "symbols": ["Si", "Ge", "Ge", "Ge", "Si", "Ge", "Ge", "Ge", "Ge", "Ge", "Ge", "Ge", "Si", "Ge", "Ge", "Ge", "Ge", "Ge", "Si", "Si", "Ge", "Ge", "Ge", "Ge", "Ge", "Ge", "Ge", "Ge", "Ge", "Ge", "Ge", "Ge", "Si", "Ge", "Ge", "Ge", "Ge", "Ge", "Ge", "Ge", "Ge", "Ge", "Si", "Si", "Ge", "Ge", "Ge", "Ge", "Si", "Ge", "Ge", "Ge", "Ge", "Ge", "Ge", "Ge", "Ge", "Ge", "Ge", "Ge", "Ge", "Ge", "Ge", "Ge", "Ge", "Ge", "Ge", "Ge", "Ge", "Ge", "Ge", "Ge", "Ge", "Ge", "Ge", "Ge", "Ge", "Ge", "Ge", "Ge", "Si", "Ge", "Ge", "Ge", "Ge", "Ge", "Ge", "Ge", "Ge", "Ge", "Ge", "Ge", "Ge", "Ge", "Ge", "Ge"], "positions_A": [[7.937, 0.008, 0.715], [1.958, 0.006, 2.093], [2.001, 1.981, 3.535], [7.915, 1.986, 4.931], [7.939, 0.005, 6.304], [1.962, 0.008, 7.678], [1.972, 1.981, 9.109], [7.942, 1.957, 10.542], [7.937, 3.962, 0.714], [1.985, 3.966, 2.116], [1.972, 5.961, 3.511], [7.942, 5.957, 4.955], [7.939, 3.966, 6.305], [1.958, 3.963, 7.685], [1.976, 5.961, 9.103], [7.937, 5.984, 10.548], [3.975, 0.004, 0.707], [5.983, 0.032, 2.117], [5.943, 1.981, 3.534], [3.997, 1.981, 4.881], [3.976, 0.031, 6.282], [5.981, 0.004, 7.684], [5.97, 1.981, 9.109], [3.971, 1.985, 10.504], [3.975, 3.967, 0.706], [5.956, 3.94, 2.14], [5.969, 5.961, 3.512], [3.971, 5.961, 4.901], [3.976, 3.941, 6.282], [5.986, 3.967, 7.691], [5.966, 5.961, 9.103], [3.975, 5.957, 10.51], [7.937, 0.008, 11.935], [1.958, 0.006, 13.313], [2.001, 1.981, 14.754], [7.915, 1.986, 16.15], [7.937, 3.962, 11.934], [1.985, 3.966, 13.335], [1.972, 5.961, 14.731], [7.942, 5.957, 16.174], [3.975, 0.004, 11.926], [5.983, 0.032, 13.336], [5.943, 1.981, 14.753], [3.997, 1.981, 16.101], [3.975, 3.967, 11.926], [5.956, 3.94, 13.359], [5.969, 5.961, 14.731], [3.971, 5.961, 16.121], [0.0, 7.942, 17.537], [1.959, 0.0, 18.931], [1.982, 1.981, 20.364], [7.942, 1.985, 21.785], [7.942, 7.942, 23.2], [1.985, 7.942, 24.616], [1.981, 1.982, 26.037], [7.942, 1.959, 27.47], [7.942, 3.971, 17.537], [1.985, 3.971, 18.954], [1.982, 5.961, 20.364], [7.942, 5.957, 21.785], [0.0, 3.971, 23.2], [1.981, 3.971, 24.622], [1.981, 5.961, 26.037], [0.0, 5.983, 27.47], [3.971, 0.0, 17.537], [5.983, 7.942, 18.931], [5.961, 1.981, 20.364], [3.971, 1.981, 21.779], [3.971, 0.0, 23.201], [5.957, 0.0, 24.616], [5.961, 1.982, 26.037], [3.971, 1.985, 27.447], [3.971, 3.971, 17.537], [5.957, 3.971, 18.954], [5.961, 5.961, 20.364], [3.971, 5.962, 21.779], [3.971, 3.971, 23.2], [5.961, 3.971, 24.622], [5.961, 5.961, 26.037], [3.971, 5.957, 27.447], [0.0, 7.942, 28.864], [1.959, 0.0, 30.258], [1.982, 1.981, 31.69], [7.942, 1.985, 33.111], [7.942, 3.971, 28.864], [1.985, 3.971, 30.281], [1.982, 5.961, 31.69], [7.942, 5.957, 33.111], [3.971, 0.0, 28.864], [5.983, 7.942, 30.258], [5.961, 1.981, 31.69], [3.971, 1.981, 33.106], [3.971, 3.971, 28.864], [5.957, 3.971, 30.281], [5.961, 5.961, 31.69], [3.971, 5.962, 33.106]]}, "superlattice_after_relaxing": {"cell_A": [[7.942, 0.0, 0.0], [0.0, 7.942, 0.0], [0.0, 0.0, 33.819]], "symbols": ["Si", "Ge", "Ge", "Ge", "Si", "Ge", "Ge", "Ge", "Ge", "Ge", "Ge", "Ge", "Si", "Ge", "Ge", "Ge", "Ge", "Ge", "Si", "Si", "Ge", "Ge", "Ge", "Ge", "Ge", "Ge", "Ge", "Ge", "Ge", "Ge", "Ge", "Ge", "Si", "Ge", "Ge", "Ge", "Ge", "Ge", "Ge", "Ge", "Ge", "Ge", "Si", "Si", "Ge", "Ge", "Ge", "Ge", "Si", "Ge", "Ge", "Ge", "Ge", "Ge", "Ge", "Ge", "Ge", "Ge", "Ge", "Ge", "Ge", "Ge", "Ge", "Ge", "Ge", "Ge", "Ge", "Ge", "Ge", "Ge", "Ge", "Ge", "Ge", "Ge", "Ge", "Ge", "Ge", "Ge", "Ge", "Ge", "Si", "Ge", "Ge", "Ge", "Ge", "Ge", "Ge", "Ge", "Ge", "Ge", "Ge", "Ge", "Ge", "Ge", "Ge", "Ge"], "positions_A": [[7.936, 0.013, 0.71], [1.956, 0.008, 2.089], [2.002, 1.982, 3.532], [7.915, 1.987, 4.929], [7.939, 0.005, 6.301], [1.961, 0.009, 7.676], [1.971, 1.983, 9.107], [7.942, 1.958, 10.543], [7.935, 3.957, 0.706], [1.986, 3.964, 2.107], [1.971, 5.961, 3.505], [7.942, 5.956, 4.951], [7.939, 3.967, 6.302], [1.957, 3.964, 7.682], [1.975, 5.96, 9.102], [7.937, 5.984, 10.55], [3.977, 0.006, 0.71], [5.986, 0.035, 2.116], [5.943, 1.983, 3.533], [3.998, 1.982, 4.878], [3.976, 0.031, 6.279], [5.982, 0.004, 7.682], [5.971, 1.983, 9.107], [3.971, 1.988, 10.502], [3.977, 3.965, 0.694], [5.955, 3.937, 2.134], [5.971, 5.961, 3.506], [3.971, 5.962, 4.895], [3.976, 3.941, 6.278], [5.987, 3.968, 7.687], [5.967, 5.96, 9.102], [3.975, 5.955, 10.508], [7.937, 0.009, 11.936], [1.963, 0.006, 13.308], [2.006, 1.974, 14.757], [7.914, 1.956, 16.141], [7.937, 3.962, 11.94], [1.985, 3.966, 13.345], [1.976, 5.968, 14.736], [7.941, 5.985, 16.169], [3.975, 0.004, 11.918], [5.978, 0.032, 13.331], [5.939, 1.975, 14.754], [3.999, 1.976, 16.109], [3.976, 3.968, 11.931], [5.956, 3.941, 13.368], [5.966, 5.968, 14.736], [3.972, 5.966, 16.134], [-0.004, 7.95, 17.546], [1.964, 0.013, 18.921], [1.984, 1.981, 20.367], [7.943, 1.986, 21.786], [7.943, 7.938, 23.197], [1.985, 7.941, 24.619], [1.98, 1.982, 26.041], [7.943, 1.959, 27.475], [7.937, 3.963, 17.547], [1.996, 3.957, 18.94], [1.99, 5.96, 20.341], [7.946, 5.956, 21.769], [0.001, 3.975, 23.197], [1.98, 3.972, 24.624], [1.98, 5.959, 26.042], [-0.0, 5.983, 27.473], [3.978, 0.035, 17.521], [5.98, 7.948, 18.933], [5.959, 1.981, 20.369], [3.971, 1.981, 21.784], [3.97, -0.002, 23.203], [5.957, -0.002, 24.617], [5.961, 1.982, 26.041], [3.97, 1.988, 27.455], [3.978, 3.937, 17.505], [5.948, 3.965, 18.952], [5.953, 5.961, 20.357], [3.968, 5.961, 21.777], [3.97, 3.972, 23.202], [5.962, 3.973, 24.622], [5.961, 5.959, 26.042], [3.97, 5.953, 27.453], [0.001, 7.941, 28.863], [1.955, -0.005, 30.258], [1.975, 1.973, 31.692], [7.941, 1.955, 33.124], [7.943, 3.972, 28.869], [1.977, 3.975, 30.298], [1.972, 5.969, 31.711], [7.934, 5.986, 33.15], [3.969, -0.003, 28.866], [5.986, 7.94, 30.253], [5.966, 1.973, 31.69], [3.971, 1.976, 33.095], [3.97, 3.973, 28.881], [5.964, 3.972, 30.293], [5.969, 5.969, 31.697], [3.978, 5.966, 33.107]]}, "run_times": ["r²SCAN+rVV10 relaxation of a strained layer in VASP, 2 runs (32 atoms): 1,897 to 2,374 s each on 16 vCPUs (AMD EPYC).", "r²SCAN and HSE06 levels of a strained layer in VASP, 2 runs (32 atoms): 3,239 to 5,240 s each on 16 vCPUs (AMD EPYC).", "r²SCAN levels of a strained layer, without and with spin–orbit coupling, in VASP, 2 runs (32 atoms): 718 to 1,214 s each on 16 vCPUs (AMD EPYC, Intel Xeon).", "r²SCAN relaxation of the superlattice in VASP (96 atoms): 1,119 s on 60 vCPUs (AMD EPYC)."]}